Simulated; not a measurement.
{"formula": "Mo4Cr3", "space_group": "I4/mmm", "property": "magnetic ground state among collinear orders", "method": {"name": "r²SCAN", "program": "dft", "known_error": "On metals of V to Ni other than oxides and halides in our tests, it told rightly whether a magnet has a net moment or is an antiferromagnet in 82 of 96, made strong magnets' net moments 14% too large on average, and gave moments to 13 of 22 that have no magnetic order. Its competing phases and elements may have used any of our builds. Put on one zero, their energies agreed within 0.13 meV per atom in nine of ten, but about one magnetic run in fifty ended in another state."}, "notes": ["The moments are spins alone, and a site's is that within a sphere whose radius is about 0.4 of its atom's shortest bond.", "A label such as Mo1 counts that element's sites, in the structure's order.", "r²SCAN puts the magnetic metals Cr, Fe and Co too low in energy beside many of their compounds, so one that has been made can seem unstable, most of all where that element is among its competing phases.", "Plain r²SCAN's moments in the antiferromagnetic metals that we tested were about right where the measured ones are large, but 1 to 2 μB too high where those are about 2 μB or less. Plain r²SCAN also gives moments, small or large, to many metals that have no magnetic order."], "caution": "Some of these results are doubtful; see the notes after them.", "values": {"magnetic_order": "antiferromagnetic", "kind_of_order_is_decided_in_this_method": true, "net_moment_μB_per_formula_unit": 0.0, "site_moments_μB": {"Mo1": [0.71, -0.71], "Mo2": [0.58, -0.58], "Cr1": [1.34, -1.34], "Cr2": [2.21, -2.21]}, "list_of_orders": [{"order": "the ground state's order (spins opposed in all of the Cr2–Cr2 pairs at 2.64 Å and all of the Cr1–Cr2 pairs at 5.08 Å)", "energy_meV_per_magnetic_atom": -217}, {"order": "spins opposed in all of the Cr2–Cr2 pairs at 2.64 Å and half of the Cr1–Cr2 pairs at 5.08 Å", "energy_meV_per_magnetic_atom": -126}, {"order": "no moments", "energy_meV_per_magnetic_atom": 0}]}, "structure": {"cell": {"a": 3.076, "c": 21.339}, "sites": [["Mo", "4e", 0, 0, 0.1438], ["Mo", "4e", 0, 0, 0.4288], ["Cr", "2a", 0, 0, 0], ["Cr", "4e", 0, 0, 0.285]], "relaxed_in": "r²SCAN", "starting_structure": "a calculated one from the Alexandria database"}, "ground_state": {"method": "r²SCAN", "program": "dft", "energy_above_hull_meV_per_atom": 144}, "notes_on_the_results": {"notes": ["By their coarse meshes of k-points, the list's energies can be several meV off.", "Spins are opposed in all of the Cr2–Cr2 pairs at 2.64 Å and in none of the Cr1–Cr1 pairs at 3.08 Å. The spins form alternating (100) layers, 1.5 Å apart.", "This is the lowest state found from 23 collinear starts. The list's distances and energies, per Cr, are from rougher runs with fewer k-points, on one structure close to the final one. With the two compared states relaxed and with the full k-points, this state lies 140 meV per Cr below the state without moments. The list leaves out further states, from +9.7 up."]}}